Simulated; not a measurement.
{"formula": "SrCu2Te2", "space_group": "P-3m1", "property": "lattice thermal conductivity", "of": {"temperature_K": 300}, "method": {"name": "harmonic phonons by finite displacements in r²SCAN+rVV10", "program": "Our DFT code for the forces and phonopy 4.13 for the interpolation, with our own scripts for the force constants and sums", "known_error": "In our tests of r²SCAN, 11 of 136 crystals with a measured structure had an imaginary mode, and in 7 crystals whose lowest mode was at 20i to 73i cm⁻¹, VASP's lay within 9 cm⁻¹ of it."}, "notes": ["The values leave out spin–orbit coupling.", "The remaining notes are on the crystal's structure and ground state.", "r²SCAN+rVV10 puts Cu's and Ag's filled d levels too high, so such a compound's gap is typically 0.6 to 1.1 eV too narrow, and can close.", "With spin–orbit coupling a gap in r²SCAN+rVV10 is usually too narrow, so it needn't be nearer the real one than the gap without."], "caution": "Some of these results are doubtful; see the notes after them.", "values": {"conductivity_W_per_m_K": null}, "structure": {"cell": {"a": 4.41, "c": 7.433}, "sites": [["Sr", "1a", 0, 0, 0], ["Cu", "2d", "1/3", "2/3", 0.3614], ["Te", "2d", "1/3", "2/3", 0.7246]], "relaxed_in": "r²SCAN+rVV10", "starting_structure": "a calculated one from the Alexandria database"}, "ground_state": {"method": "r²SCAN+rVV10", "program": "our DFT code", "energy_above_hull_meV_per_atom": 98, "magnetic_order": "none"}, "notes_on_the_results": {"notes": ["No conductivity was calculated, since the Boltzmann equation needs every phonon to be real.", "There are imaginary modes at 1 of the 4 wavevectors that were calculated. The lowest calculated mode is 23i cm⁻¹ at A. It has 52% of its kinetic energy on Te, 34% on Cu and 14% on Sr, and moves the atoms mostly perpendicular to c. Cu moves furthest. So the crystal would probably distort at 0 K, unless zero-point motion prevents it. Heat can make such a structure stable, which harmonic phonons can't show.", "The remaining notes are on the crystal's structure and ground state.", "Another structure of this formula, one built by analogy in space group Pnma, lies 39 meV per atom below the crystal."]}, "run_times": {"this_property": ["Our DFT code, r²SCAN+rVV10 single point, 7 runs (5 atoms, 288 k-points): 8 to 37 s each on 4 vCPUs, summing to 2.7 min.", "Our DFT code, r²SCAN+rVV10 single point, 16 runs (10 atoms, 144 k-points): 10 to 26 s each on 16 vCPUs, summing to 4.4 min.", "Our DFT code, r²SCAN DFPT permittivity and Born charges with their ground state (5 atoms, 240 k-points, 756-point k-mesh for the density and further k-points of its own for the field's response): 26 s on 16 vCPUs (AMD EPYC).", "phonopy, phonon spectrum and thermal properties from given force constants (5 atoms): 2 s on 4 vCPUs (Intel Xeon).", "phonopy, phonon density of states from given force constants (5 atoms): 2 s on 4 vCPUs (Intel Xeon).", "Together these used 88 vCPU-minutes."]}}